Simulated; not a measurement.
{"formula": "Ba2MnInS5", "space_group": "Cmc2_1", "property": "spontaneous polarisation and its reversal", "method": {"name": "r²SCAN+rVV10, with a search for a non-polar structure from which the Berry phase could be followed, at 0 K", "program": "The DFT code, with our own scripts for that search", "known_error": "The error of these figures isn't known, since our tests against measurement counted no such run."}, "notes": ["The search went on to far references, which take a large shear, or a shift of over 1.2 Å for some atom or 0.56 Å as a root mean square.", "Of three far references that were found, DFT was given only the one that a learned potential, PET-OMat, chose after relaxing each itself. No value here is the potential's.", "References were sought only in the cell of the crystal's magnetic order. An antipolar order that needs a larger cell wasn't tried, and could lie far lower, even below the crystal.", "The remaining notes are on the crystal's structure and ground state.", "Without a U, the gap in r²SCAN+rVV10 of a compound with moments on an open d shell can be several times too narrow.", "r²SCAN+rVV10 can choose the wrong magnetic order, or give one to a crystal that really has none."], "structure": {"cell": {"a": 4.128, "b": 17.627, "c": 12.388}, "sites": [["Ba", "4a", 0, 0.1237, 0], ["Ba", "4a", 0, 0.1251, 0.3666], ["Mn", "4a", 0, 0.4375, 0.2475], ["In", "4a", 0, 0.2061, 0.6683], ["S", "4a", 0, 0.039, 0.6703], ["S", "4a", 0, 0.3063, 0.036], ["S", "4a", 0, 0.3115, 0.3165], ["S", "4a", 0, 0.3466, 0.6825], ["S", "4a", 0, 0.4953, 0.4066]], "relaxed_in": "r²SCAN+rVV10", "starting_structure": "a calculated one from the Alexandria database"}, "values": {"spontaneous_polarisation_μC_per_cm2": null, "switching_barrier_upper_bound_meV_per_atom": null, "polar_well_depth_upper_bound_meV_per_atom": null, "ideal_switching_field_upper_bound_MV_per_cm": null}, "ground_state": {"method": "r²SCAN+rVV10", "program": "dft", "energy_above_hull_meV_per_atom": 83, "magnetic_order": "antiferromagnetic"}, "notes_on_the_results": {"notes": ["No polarisation or barrier is given. The reference is a non-polar structure halfway to the reversed crystal, but it came out with no gap, or one under 0.15 eV, which in a magnet may be a failing of the calculation. Each atom is taken straight to a nearby place of its kind in the reversed copy, so routes on which a group turns far, and most on which layers slide, aren't tried.", "Relaxed with its symmetry held, the reference has space group P2_1/m, and came out 97.2 meV per atom above the crystal.", "With its own axes and origin, it has a = 4.187 Å, b = 11.699 Å, c = 9.384 Å and beta = 102.8°, with Ba at 4f (0.3854, 0.0564, 0.7703), Mn at 2e (0.0897, 0.25, 0.1763), In at 2e (0.7256, 0.25, 0.4524), S at 2a (0, 0, 0), S at 2e (0.5401, 0.25, 0.0774), S at 2e (0.8577, 0.25, 0.7155) and S at 4f (0.1931, 0.1105, 0.3884).", "This reference did relax, but we give no depth for the polar well where a calculation on its route failed or is in doubt.", "A far one, in space group P222_1, lies 197 meV per atom above the crystal. It gives no polarisation, since it came out with no gap, or one under 0.15 eV, which in a magnet may be a failing of the calculation."]}, "run_times": {"this_property": ["r²SCAN+rVV10 relaxation, 4 runs (36 atoms, spin-polarised): from 43 s (45 k-points, 5 steps) to 1.7 min (24 k-points, 15 steps) on 16 vCPUs (AMD EPYC), summing to 4.0 min.", "r²SCAN+rVV10 single point, 2 runs (36 atoms, spin-polarised): 55 s (120 k-points) and 58 s (108 k-points) on 16 vCPUs (AMD EPYC).", "The learned potential PET-OMat, screening of polarisation-switching paths (36 atoms, 3 paths): 40 s on 4 vCPUs (AMD EPYC).", "Together these used 97 vCPU-minutes."]}}